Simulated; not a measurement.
{"formula": "RbScAs2O7", "space_group": "P2_1/c", "property": "electric field gradients and quadrupole couplings", "method": {"name": "r²SCAN", "program": "dft", "known_error": "In our tests on 74 crystals, 83 quadrupole couplings of various elements lay typically 10% from the measured ones, and within 25% four times in five, though small ones can be far off."}, "notes": ["The gradients are for atoms at rest. Vzz is the tensor's principal value of largest size. A coupling is the size of eQVzz/h, for the isotope's tabulated quadrupole moment Q (Stone, IAEA, INDC(NDS)-0833, 2021). A site's number counts its element's sites in the structure's order.", "The remaining notes are on the crystal's structure and ground state.", "The gap in r²SCAN is typically 20 to 30% too narrow, by our tests."], "caution": "Some of these results are doubtful; see the notes after them.", "values": {"sites": {"Rb": {"Vzz_1e21_V_per_m2": -2.39, "asymmetry": 0.68, "isotope": "87Rb", "quadrupole_coupling_size_MHz": 7.71, "highest_NQR_line_MHz": 4.14}, "Sc": {"Vzz_1e21_V_per_m2": 1.18, "asymmetry": 0.15, "isotope": "45Sc", "quadrupole_coupling_size_MHz": 6.27, "highest_NQR_line_MHz": 1.34}, "As1": {"Vzz_1e21_V_per_m2": 11.2, "asymmetry": 0.16, "Vzz_axis": "towards a neighbouring O", "isotope": "75As", "quadrupole_coupling_size_MHz": 84.2, "highest_NQR_line_MHz": 42.3}, "As2": {"Vzz_1e21_V_per_m2": 12.0, "asymmetry": 0.1, "Vzz_axis": "towards a neighbouring O", "isotope": "75As", "quadrupole_coupling_size_MHz": 90.5, "highest_NQR_line_MHz": 45.3}, "O1": {"Vzz_1e21_V_per_m2": 13.1, "asymmetry": 0.1, "isotope": "17O", "quadrupole_coupling_size_MHz": 8.08, "highest_NQR_line_MHz": 2.42}, "O2": {"Vzz_1e21_V_per_m2": 12.8, "asymmetry": 0.18, "isotope": "17O", "quadrupole_coupling_size_MHz": 7.89, "highest_NQR_line_MHz": 2.35}, "O3": {"Vzz_1e21_V_per_m2": 13.6, "asymmetry": 0.13, "isotope": "17O", "quadrupole_coupling_size_MHz": 8.39, "highest_NQR_line_MHz": 2.51}, "O4": {"Vzz_1e21_V_per_m2": 13.4, "asymmetry": 0.1, "isotope": "17O", "quadrupole_coupling_size_MHz": 8.28, "highest_NQR_line_MHz": 2.48}, "O5": {"Vzz_1e21_V_per_m2": 13.4, "asymmetry": 0.84, "isotope": "17O", "quadrupole_coupling_size_MHz": 8.26, "highest_NQR_line_MHz": 2.25}, "O6": {"Vzz_1e21_V_per_m2": 13.2, "asymmetry": 0.18, "isotope": "17O", "quadrupole_coupling_size_MHz": 8.15, "highest_NQR_line_MHz": 2.43}, "O7": {"Vzz_1e21_V_per_m2": 13.5, "asymmetry": 0.11, "isotope": "17O", "quadrupole_coupling_size_MHz": 8.35, "highest_NQR_line_MHz": 2.5}}}, "structure": {"cell": {"a": 7.838, "b": 10.666, "c": 8.811, "beta": 106.53}, "sites": [["Rb", "4e", 0.1701, 0.1781, 0.0502], ["Sc", "4e", 0.2353, 0.5991, 0.2654], ["As", "4e", 0.1375, 0.5931, 0.8355], ["As", "4e", 0.4422, 0.6383, 0.6922], ["O", "4e", 0.0007, 0.0114, 0.2221], ["O", "4e", 0.086, 0.7353, 0.756], ["O", "4e", 0.1464, 0.5887, 0.0244], ["O", "4e", 0.3074, 0.6087, 0.5127], ["O", "4e", 0.3507, 0.5521, 0.8221], ["O", "4e", 0.3534, 0.0808, 0.7782], ["O", "4e", 0.4523, 0.7124, 0.2523]], "relaxed_in": "r²SCAN", "starting_structure": "a measured one from the Crystallography Open Database"}, "ground_state": {"method": "r²SCAN", "program": "dft", "energy_above_hull_meV_per_atom": 0, "magnetic_order": "none"}, "notes_on_the_results": {"notes": ["By Löwdin's projections, As1's p orbital along the axis of Vzz holds 0.67 electrons, and the two across it 0.66 each on average; As2's p orbital along the axis of Vzz holds 0.67 electrons, and the two across it 0.66 each on average. These counts move charge from anions to cations, so they compare only between sites with like neighbours, and to about 0.03 electron. In our tests an imbalance of under 0.2 electron followed the gradient poorly.", "Where the asymmetry is near 1, Vzz's sign and axis say little."]}, "run_times": {"this_property": ["r²SCAN single point with electric field gradients (44 atoms, 60 k-points): 19 s on 16 vCPUs (AMD EPYC).", "r²SCAN single point (44 atoms, 60 k-points): 33 s on 16 vCPUs (AMD EPYC).", "Together these used 14 vCPU-minutes."]}}